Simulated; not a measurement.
{"formula": "Ti5O9", "space_group": "P-1", "property": "relaxed structure and formation energy", "method": {"name": "r²SCAN", "program": "dft", "known_error": "On oxides and halides in our tests, it missed measured formation enthalpies by 0.07 eV per atom and volumes by 1% on average."}, "notes": ["The hull is built from a list of measured and predicted phases of these elements, in the same method. Most of those were relaxed by a learned potential and then loosely by DFT, which in a few left the potential's cell as it was.", "In our tests the cohesive energies of 22 transition metals missed by 0.4 eV per atom on average, and a compound carries its elements' errors in proportion.", "The states at the Fermi level are averaged over about 0.1 eV.", "A label such as Ti1 counts that element's sites, in the structure's order.", "The formation energy is relative to ω-Ti (lower in r²SCAN than its usual form) and O₂ molecules.", "Our list of phases has no other structure of this formula, so none was compared.", "Without a U, r²SCAN can turn an insulating oxide or halide with moments into a metal.", "r²SCAN can give a metal moments that are too large, or that the real one lacks, and can choose the wrong order."], "caution": "Some of these results are doubtful; see the notes after them.", "structure": {"cell": {"a": 5.576, "b": 7.116, "c": 8.474, "alpha": 69.7, "beta": 75.43, "gamma": 71.39}, "sites": [["Ti", "1a", 0, 0, 0], ["Ti", "1c", 0, 0.5, 0], ["Ti", "2i", 0.2705, 0.1742, 0.5763], ["Ti", "2i", 0.2836, 0.6705, 0.5828], ["Ti", "2i", 0.3463, 0.1549, 0.204], ["Ti", "2i", 0.3505, 0.6545, 0.2068], ["O", "2i", 0.0169, 0.6922, 0.7607], ["O", "2i", 0.0719, 0.6965, 0.4193], ["O", "2i", 0.0826, 0.6974, 0.0804], ["O", "2i", 0.2593, 0.9621, 0.1365], ["O", "2i", 0.2837, 0.9887, 0.7957], ["O", "2i", 0.3121, 0.9696, 0.4581], ["O", "2i", 0.3753, 0.3513, 0.9798], ["O", "2i", 0.4075, 0.3453, 0.3253], ["O", "2i", 0.4149, 0.3649, 0.6323]], "relaxed_in": "r²SCAN", "before_relaxation": {"source": "a measured one from the Crystallography Open Database", "space_group": "P1", "cell": {"a": 5.569, "b": 7.12, "c": 8.489, "alpha": 69.8, "beta": 74.98, "gamma": 71.5}, "sites": [["Ti", "1a", 0, 0, 0], ["Ti", "1a", 0, 0.494, 0], ["Ti", "1a", 0.072, 0.484, 0.632], ["Ti", "1a", 0.072, 0.984, 0.632], ["Ti", "1a", 0.367, 0.162, 0.209], ["Ti", "1a", 0.367, 0.662, 0.209], ["Ti", "1a", 0.431, 0.162, 0.846], ["Ti", "1a", 0.431, 0.662, 0.846], ["Ti", "1a", 0.705, 0.322, 0.423], ["Ti", "1a", 0.705, 0.822, 0.423], ["O", "1a", 0.016, 0.312, 0.206], ["O", "1a", 0.056, 0.672, 0.426], ["O", "1a", 0.096, 0.692, 0.086], ["O", "1a", 0.096, 0.692, 0.746], ["O", "1a", 0.266, 0.962, 0.116], ["O", "1a", 0.316, 0.952, 0.776], ["O", "1a", 0.336, 0.982, 0.436], ["O", "1a", 0.386, 0.362, 0.956], ["O", "1a", 0.436, 0.342, 0.616], ["O", "1a", 0.456, 0.372, 0.286], ["O", "1a", 0.616, 0.612, 0.346], ["O", "1a", 0.636, 0.642, 0.016], ["O", "1a", 0.686, 0.622, 0.676], ["O", "1a", 0.736, 0.002, 0.196], ["O", "1a", 0.756, 0.032, 0.856], ["O", "1a", 0.806, 0.022, 0.516], ["O", "1a", 0.976, 0.292, 0.546], ["O", "1a", 0.976, 0.292, 0.886]]}}, "values": {"formation_energy_eV_per_atom": -3.278, "energy_above_hull_meV_per_atom": 0, "cohesive_energy_eV_per_atom": 6.78, "band_gap_eV": 0.0, "states_at_fermi_level_per_eV_per_atom": 0.23, "unenhanced_sommerfeld_coefficient_mJ_per_K2_per_mol_of_atoms": 0.53, "density_g_per_cm3": 4.31, "volume_Å3_per_atom": 10.54, "magnetic_order": "ferromagnetic", "kind_of_order_is_decided_in_this_method": false, "net_moment_μB_per_formula_unit": 2.0, "dimensions_of_bonding": 3, "is_polar": false, "nearest_neighbours_Å": {"Ti–O": 1.83}, "neighbours": {"Ti1, Ti2, Ti3, Ti4, Ti5 and Ti6": "6 O at 1.83 to 2.21 Å [TiO₆ octahedron, uneven bonds, angles 76 to 105°]", "O1, O2, O3, O4, O5 and O7": "3 Ti at 1.83 to 2.10 Å", "O6 and O8": "4 Ti at 1.96 to 2.21 Å", "O9": "4 Ti at 1.99 to 2.17 Å"}, "shortest_distances_of_other_pairs_Å": {"Ti–Ti": 2.87}, "lowest_mixture_of_other_formulas": [{"formula": "Ti6O11", "space_group": "P-1", "share_of_atoms": 0.607, "formation_energy_eV_per_atom": -3.286, "structure_is_from": "the Materials Project"}, {"formula": "Ti4O7", "space_group": "P-1", "share_of_atoms": 0.393, "formation_energy_eV_per_atom": -3.264, "structure_is_from": "the Materials Project"}], "energy_above_that_mixture_meV_per_atom": -1}, "measured": ["Measured at an unlisted temperature, in space group P1: a = 5.569 Å, b = 7.120 Å, c = 8.489 Å, α = 69.80°, β = 74.98° and γ = 71.50° (Acta Chemica Scandinavica 14, 1161, 1960; COD 1539580). The relaxed volume is 0.1% smaller. The relaxed crystal is more symmetric than the measured one: its cell's shape differs by strains of up to 0.5%, and its atoms are displaced by up to 0.25 Å.", "Measured: cohesive energy 6.5731 eV per atom (triclinic, 0 K).", "Measured: density 4.31 g/cm³ (triclinic, X-ray density).", "Measured: formation enthalpy -4319.5 kJ/mol, or -3.1978 eV/atom (298 K).", "Measured: formation enthalpy -4319.5 kJ/mol (298 K).", "Measured: volume 10.61 Å³/atom (diffraction)."], "notes_on_the_results": {"notes": ["DFT reaches this structure both by itself and after a learned potential has taken the relaxation's first steps. No distortion of lower symmetry was looked for, except any that an order of spins or orbitals brings, so the crystal may be unstable against one.", "Another state ties with parallel spins, which are shown by convention.", "The crystal's relaxation began in space group P1 with 28 atoms in the primitive cell, and ended within 0.03 Å of the higher symmetry of space group P-1.", "The relaxed crystal is itself among the listed phases, and the Materials Project or the COD lists a sample in its space group.", "The magnetic order is undecided, since the lowest states are too close to rank with confidence.", "Its Fermi level lies about 0.7 eV above a gap of about 2.6 eV, with 4 electrons between them for every 28 atoms."]}, "run_times": {"relaxation_and_ground_state": ["The learned potential PET-MAD, first guess at the structure, which DFT may not use (28 atoms): 14 s on 4 vCPUs (AMD EPYC).", "r²SCAN single point, 71 runs: from 14 s (28 atoms, 100 k-points, light settings) to 12 min (28 atoms, 100 k-points, spin-polarised, light settings) on 16 vCPUs, summing to 3.2 h.", "r²SCAN single point (56 atoms, 48 k-points, spin-polarised, light settings): 7.7 min on 32 vCPUs (Intel Xeon).", "r²SCAN relaxation, 14 runs: from 1.8 min (28 atoms, 160 k-points, 5 steps) to 77 min (56 atoms, 80 k-points, spin-polarised, 13 steps) on 16 vCPUs, summing to 4.3 h.", "r²SCAN relaxation (28 atoms, 140 k-points, spin-polarised, 16 steps): 32 min on 32 vCPUs (AMD EPYC).", "r²SCAN single point, with its SCF unconverged (56 atoms, 48 k-points, spin-polarised, light settings): 10 min on 16 vCPUs (AMD EPYC).", "r²SCAN relaxation, with its SCF unconverged (28 atoms, 140 k-points, spin-polarised, 3 steps): 9.6 min on 16 vCPUs (AMD EPYC).", "r²SCAN single point with band energies, 3 runs (28 atoms, 336 k-points, spin-polarised): from 3.0 min (bands at 15 k-points) to 5.1 min (bands at 394 k-points) on 16 vCPUs (AMD EPYC), summing to 11 min.", "Together these used 150 vCPU-hours."]}}